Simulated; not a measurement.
{"formula": "CoSi", "space_group": "Pm-3m", "property": "phonon-limited electrical resistivity", "method": {"name": "An attempt at harmonic phonons and their coupling to each spin's electrons by linear response in PBEsol, without spin–orbit coupling, and then at the Boltzmann equation with the spins held as they came out, whose result our own script scales to the converged plasma energies", "program": "dft"}, "notes": ["Magnons and disorder of the spins are left out. They add to the resistivity and mix the two spins' currents, the more so the nearer the ordering temperature is, which isn't calculated here.", "These numbers are for spins that are held in order, which can itself make directions differ. If the real crystal orders only below 300 K, or not at all, then at 300 K its current isn't polarised, and any disordered moments may scatter more than the phonons do.", "It's in PBEsol since we don't run r²SCAN's linear response on magnets.", "The remaining notes are on the crystal's structure and ground state.", "A real form can lie above another if it is made at high pressure or temperature. DFT can also misrank two forms, as r²SCAN puts rutile above anatase, and hcp Co above bcc.", "r²SCAN puts the magnetic metals Cr, Fe and Co too low in energy beside many of their compounds, so one that has been made can seem unstable, most of all where that element is among its competing phases.", "r²SCAN can give a metal moments that are too large, or that the real one lacks, and can choose the wrong order."], "caution": "Some of these results are doubtful; see the notes after them.", "structure": {"cell": {"a": 2.763}, "sites": [["Co", "1a", 0, 0, 0], ["Si", "1b", 0.5, 0.5, 0.5]], "relaxed_in": "r²SCAN", "starting_structure": "a calculated one from the Materials Project"}, "values": {"resistivity_300K_microohm_cm": null}, "ground_state": {"method": "r²SCAN", "program": "dft", "energy_above_hull_meV_per_atom": 154, "magnetic_order": "ferromagnetic"}, "notes_on_the_results": {"notes": ["No value is given. PBEsol loses or turns 50% of its moments, so the response would be of another state than the ground state's. Either state may be the real one.", "Its Fermi surface has features that are too fine for the mesh. There were 5 runs, in which the phonons' mesh, the k-points and the Fermi surface's mesh stood for supercells of the following widths. At 12, 35 and 101 Å, some phonons came out imaginary between the calculated wavevectors. At 14, 41 and 110 Å, the Fermi surface wasn't well resolved. At 14, 41 and 143 Å, the same happened. At 14, 41 and 187 Å, the same happened. At 14, 41 and 248 Å, the same happened. No larger mesh was tried, by our limits on a calculation's memory and time. The run's numbers follow all the same. They may be far off.", "The DFT code relaxed the crystal again in PBEsol, starting from the ground state's magnetic order, where its volume is 1.1% smaller. The moments within its atoms' spheres are 50% below the ground state's, and its net moment is 0.48 μB per formula unit, against the ground state's 0.92. Linear response gave its harmonic phonons and their coupling to each spin's electrons, on a mesh that stands for a supercell 14 Å wide.", "With the spins held as they came out, the Boltzmann equation gives a perfect crystal 23.3 μΩ cm from phonons at 300 K. The mean free path, weighted by the current, is 5.78 nm.", "Carriers, in PBEsol: those of the majority spin have a plasma energy of 4.62 eV and 0.19 states per eV per atom, with λ = 0.47 and λ_tr = 0.57. Those of the minority have a plasma energy of 2.97 eV and 1.59 states per eV per atom, with λ = 4.90 and λ_tr = 2.68. λ_tr counts each collision by how much it turns the current.", "By Ziman's formula, each spin's conductivity goes as its plasma energy squared over λ_tr. If only phonons scatter, and no collision flips a spin, the current's spin polarisation is then +84%.", "By Drude's formula, the resistivity is scaled from the plasma energies on the Fermi surface's mesh to the converged ones. On half as many points along each axis of that mesh, it differs by under 1%. For any spin that carries much of the current, the full mesh's density of states is within 3% of the converged one. These numbers are from the run at 14, 41 and 248 Å. At q = (0.5, 0, 0) and q = (0.5, 0.5, 0) in the reciprocal axes of the cell that is given, where a distortion would double the primitive cell, the phonons are merely interpolated, so an instability there could be missed.", "The remaining notes are on the crystal's structure and ground state.", "The crystal lies 154 meV per atom above another structure of this formula, a measured one (COD 1010036) in space group P2_13."], "on_the_method": {"known_error": "It leaves out magnons and disorder of the spins, and in our tests it gave 0.24 to 0.79 times the measured resistivities of seven magnets that are ordered at 300 K, and Fe's current a polarisation of 21%, against 77% measured in a film (arXiv:2412.20531). Those runs had passed the checks that this one failed."}}, "run_times": {"this_property": ["PBEsol single point (2 atoms, 500 k-points, spin-polarised): 6 s on 4 vCPUs (AMD EPYC).", "PBEsol relaxation, 2 runs (2 atoms, spin-polarised, 4 steps): 11 s (4,394 k-points) and 20 s (9,826 k-points) on 4 vCPUs (Intel Xeon).", "PBEsol DFPT electron–phonon coupling with its ground state and Boltzmann resistivity, stopped early after an imaginary phonon (2 atoms, 1,458 k-points, 54-point q-mesh, spin-polarised): 3.0 min on 16 vCPUs (Intel Xeon).", "PBEsol DFPT electron–phonon coupling with its ground state and Boltzmann resistivity (2 atoms, 15×15×15 k-mesh, 5×5×5 q-mesh, 40×40×40 fine k- and q-mesh, spin-polarised): 7.2 min on 16 vCPUs (Intel Xeon).", "PBEsol DFPT electron–phonon coupling with its ground state and Boltzmann resistivity, 3 runs (2 atoms, 15×15×15 k-mesh, 5×5×5 q-mesh, spin-polarised): from 7.7 min (52×52×52 fine k- and q-mesh) to 2.4 h (90×90×90 fine k- and q-mesh) on 60 vCPUs (Intel Xeon), summing to 3.2 h.", "Together these used 196 vCPU-hours."]}}